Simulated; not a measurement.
{"formula": "BaCaSi", "space_group": "P4/nmm", "property": "Seebeck coefficient against doping and temperature", "of": {"carriers": "holes"}, "method": {"name": "Boltzmann equation at a constant relaxation time, on r²SCAN's bands with spin–orbit coupling", "program": "The DFT code and BoltzTraP2 26.3.1", "known_error": "In our tests on 18 doped crystals with gaps under 1 eV in r²SCAN, it missed 76 measured coefficients by 24 μV/K in the median, and nine in ten by under 100."}, "notes": ["The undoped values hang on the gap, and the coefficient above all on the assumption that electrons and holes have the same relaxation time.", "Each mass is that of one parabolic band with as many holes and the same conductivity or Seebeck coefficient. Those are of the holes alone, and count the undoped crystal's own among them.", "The values without an axis are for grains of all orientations side by side.", "While one sign of carrier conducts, the coefficient depends on how the relaxation time changes with energy, and not on its length. The second set of values has scattering in proportion to the density of states, which in doped crystals missed measurements by more, nearly always falling short, and sometimes had the wrong sign.", "Doping only moves the Fermi level in the static crystal's bands, which is crude at 10²¹ per cm³. Phonon drag and polarons are left out, and whether the crystal can be so doped or so heated isn't calculated."], "caution": "Some of these results are doubtful; see the notes after them.", "structure": {"origin_choice": 2, "cell": {"a": 5.058, "c": 7.921}, "sites": [["Ba", "2c", 0.25, 0.25, 0.3632], ["Ca", "2a", 0.75, 0.25, 0], ["Si", "2c", 0.25, 0.25, 0.7825]], "relaxed_in": "r²SCAN", "starting_structure": "a calculated one from the Alexandria database"}, "values": {"net_doping_per_cm3": [1e+18, 1e+19, 1e+20, 1e+21], "seebeck_coefficient_microvolt_per_K": {"300 K": [306, 350, 180, 50], "600 K": [-129, 61, 258, 118], "900 K": [-98, -67, 204, 169]}, "seebeck_coefficient_with_scattering_by_density_of_states_microvolt_per_K": {"300 K": [-253, 205, 112, 5], "600 K": [-194, -219, 71, 32], "900 K": [-134, -144, -147, 43]}, "seebeck_coefficient_by_axis_microvolt_per_K": {"a": {"300 K": [279, 349, 182, 49], "600 K": [-145, 33, 254, 106], "900 K": [-117, -91, 178, 156]}, "c": {"300 K": [472, 350, 168, 61], "600 K": [92, 288, 281, 173], "900 K": [161, 208, 339, 216]}}, "conductivity_over_relaxation_time_1e18_per_ohm_m_s": {"300 K": [0.033, 0.25, 2.4, 20], "600 K": [0.66, 0.54, 2.2, 18], "900 K": [2.2, 2.0, 2.4, 16]}, "conductivity_over_relaxation_time_by_axis_1e18_per_ohm_m_s": {"a": {"300 K": [0.043, 0.31, 3.0, 27], "600 K": [0.91, 0.72, 2.8, 22], "900 K": [3.1, 2.8, 3.0, 18]}, "c": {"300 K": [0.014, 0.13, 1.2, 8.2], "600 K": [0.14, 0.17, 1.1, 9.8], "900 K": [0.46, 0.48, 1.1, 9.9]}}, "undoped_seebeck_coefficient_microvolt_per_K": {"300 K": -282, "600 K": -144, "900 K": -100}, "undoped_seebeck_coefficient_with_scattering_by_density_of_states_microvolt_per_K": {"300 K": -355, "600 K": -189, "900 K": -133}, "undoped_seebeck_coefficient_by_axis_microvolt_per_K": {"a": {"300 K": -298, "600 K": -158, "900 K": -120}, "c": {"300 K": -13, "600 K": 63, "900 K": 156}}, "undoped_conductivity_over_relaxation_time_1e18_per_ohm_m_s": {"300 K": 0.039, "600 K": 0.69, "900 K": 2.2}, "undoped_conductivity_over_relaxation_time_by_axis_1e18_per_ohm_m_s": {"a": {"300 K": 0.056, "600 K": 0.97, "900 K": 3.1}, "c": {"300 K": 0.007, "600 K": 0.14, "900 K": 0.46}}, "undoped_carriers_of_each_sign_per_cm3": {"300 K": 2.1e+17, "600 K": 5.2e+18, "900 K": 2.3e+19}, "fermi_level_below_the_valence_band_top_eV": {"300 K": [-0.08, -0.02, 0.05, 0.21], "600 K": [-0.16, -0.12, 0.0, 0.18], "900 K": [-0.2, -0.18, -0.08, 0.13]}, "conductivity_mass_in_electron_masses": {"300 K": [1.1, 1.1, 1.2, 1.4], "600 K": [1.2, 1.3, 1.3, 1.5], "900 K": [1.5, 1.5, 1.5, 1.8]}, "seebeck_mass_in_electron_masses": {"300 K": [1.5, 1.5, 1.7, 1.7], "600 K": [1.8, 1.8, 1.8, 2.2], "900 K": [2.1, 2.1, 2.2, 2.5]}, "highest_power_factor_over_relaxation_time_1e10_W_per_m_K2_s": {"300 K": 8.6, "600 K": 25, "900 K": 44}, "doping_at_that_power_factor_per_cm3": {"300 K": 2e+20, "600 K": 1e+21, "900 K": 1e+21}, "seebeck_coefficient_at_that_power_factor_microvolt_per_K": {"300 K": 130, "600 K": 118, "900 K": 169}, "gap_of_these_bands_eV": 0.19}, "ground_state": {"method": "r²SCAN", "program": "dft", "energy_above_hull_meV_per_atom": 0, "magnetic_order": "none"}, "notes_on_the_results": {"notes": ["The undoped crystal's own electrons and holes change the coefficient by 10 μV/K or more up to 10¹⁸ per cm³ at 300 K, up to 10²⁰ at 600 K and up to 10²⁰ at 900 K, and the second set's often at heavier doping and lower temperature too. Those values, of which some even have their sign reversed, hang on the gap, and on giving electrons and holes the same relaxation time. r²SCAN usually makes a gap too narrow. HSE06 gives these bands a gap of 0.44 eV.", "The bands have a gap of 0.19 eV, against a gap of 0.21 eV without spin–orbit coupling.", "Within 0.3 eV of their top, the valence bands have maxima at Γ (one valley) and at Γ (one valley, 0.05 eV lower).", "The sums count the calculated bands' states within 1.2 eV of the band edges, with BoltzTraP2's limit on the Fermi function's argument (fd._FD_XMAX) set to 60. For the second set, our script finds the mean squared velocity at each energy in bins of 0.005 meV, on up to eight randomly shifted k-meshes.", "BoltzTraP2 interpolated the bands from 101 k-points that symmetry leaves distinct, and misses further points near the edges by about 2 meV. As a check, the sums were repeated with those further points in the interpolation, and on a coarser mesh of the interpolated bands, each time with other random shifts. That changes the given tables of Seebeck coefficients and conductivities by 3% or less, with a coefficient's size taken as at least 86 μV/K and at most 500.", "The highest power factor is sought among the dopings of 10¹⁷ to 10²¹ per cm³ that give the coefficient the carriers' own sign, and leave the Fermi level within 0.5 eV of the gap. At 600 and 900 K it is still rising at one of those limits.", "The remaining notes are on the crystal's structure and ground state.", "In r²SCAN, a gap as narrow as this crystal's is often half the real one, or less."]}, "run_times": {"this_property": ["r²SCAN+SOC single point with band energies, 3 runs (6 atoms, 96 k-points): from 5 s (bands at 27 k-points) to 8 s (bands at 57 k-points) on 16 vCPUs (AMD EPYC), summing to 19 s.", "r²SCAN+SOC single point with band energies (6 atoms, 96 k-points, bands at 11 k-points): 24 s on 4 vCPUs (Intel Xeon).", "BoltzTraP2, band interpolation and Boltzmann transport, 3 runs (6 atoms, 9 bands): from 20 s to 34 s (both of those: 101 irreducible k-points) on 4 vCPUs (AMD EPYC), summing to 76 s.", "BoltzTraP2, band interpolation and search for valleys (6 atoms, 9 bands, 101 irreducible k-points): 5 s on 4 vCPUs (Intel Xeon).", "Together these used 12 vCPU-minutes."]}}